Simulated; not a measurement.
{"step": "Mo((CH3)3CN)2(N(CH3)2)2* → Mo(CH3C(CH2)(CH3)N)((CH3)3CN)(N(CH3)2)2* + H*", "face": "hexagonal MoSi₂(10-11)", "about": "Part of a network of reactions for the thermal atomic layer deposition of MoSi2 on itself. The slab was cut from the crystal at rev-vdW-DF2's lattice (a = 4.612, c = 6.600 Å), and is 6.8 Å thick, with its lowest 45% of atoms held and Si outermost. In rev-vdW-DF2 it had the lowest surface energy, by only 0.7%, of 24 endings of 6 low-index faces that aren't polar, each in its smallest cell, at chemical potentials midway between those of the film's equilibria with its two neighbouring solids. In rev-vdW-DF2's tests of this slab with Cl, CO and an adatom, a finer k-mesh than the energies' moved an energy of adsorption by up to 0.02 eV (1.5%), a wider cell (where the site was the same) by 0.02 eV (1.3%), and more held layers by 0.03 eV (2.0%), where the percentages are of those energies' mean size. The solid MoSi2 of a cycle's reactions is the usual form, against which this one's static energy is +0.028 eV an atom in rev-vdW-DF2. The film is taken to be this form of the crystal, though it may grow in another, or be amorphous.", "method": "Plane-wave PAW DFT in our DFT code. rev-vdW-DF2 made the structures and vibrations, from starts that learned potentials proposed, and r²SCAN+rVV10, optB88-vdW and RPBE are single points on those structures. optB88-vdW is close kin to rev-vdW-DF2, so their agreement shows little, and RPBE has no dispersion, so it binds large fragments too weakly. A star marks what is adsorbed. Each fragment is alone in its cell on a clean face, where a film that grows is crowded and rough. Energies are electronic, with no zero-point energy unless they say so. The slab is Mo30Si70, with its lowest 45 atoms held, in a cell of 1.78 nm² by 25 Å, with a dipole correction. Its k-mesh is 2×2 shifted for structures and 2×2 shifted for energies, which are extrapolated from a Gaussian smearing of 0.2 eV. Each energy had a search for lower electronic states. rev-vdW-DF2's also tested for a magnet, and the other methods have spin only where it found one. Wavenumbers are with the slab held still, so by the reduced mass the stretch of a bond to one of its atoms is too low, by up to about half where that atom is much the lighter. Reactants and products are each at their lowest found, and apart, from runs that aren't among those timed here. For a metal complex that any cycle doses, a whole silane, H2, O2, O3 and N2O, that is only among the forms in which it lands from the gas. Free molecules and solids were relaxed in rev-vdW-DF2 too, in cells and meshes of their own, and each method has one cutoff for them and the slab. Atoms count as bonded within 1.22 times the sum of their covalent radii plus 0.1 Å, and hollows of different stacking aren't told apart.", "search": "The learned potential PET-MAD began 18 scans and 40 guesses with the bonds half made, and refined the lowest, which it also tried at 24 other places. Another learned potential climbed from 32 copies of the lowest tops. DFT tried 3 of the lowest paths, and a lower one may exist. Moves between sites and conformers are taken to be faster than the step. One calculator jumped between all these structures, which is the likely cause of any warning on its trajectory's energy.", "known_errors": ["Against 15 barriers of small molecules on Ru, Rh, Ir and NiAl, derived from measurements (three are those of functionals that match molecular beams, one of them RPBE), the mean absolute error was 0.41 eV (46% of the mean size) in rev-vdW-DF2, 0.50 (55%) in r²SCAN+rVV10, 0.35 (39%) in optB88-vdW and 0.16 (18%) in RPBE. On average rev-vdW-DF2 put the 7 from the gas 0.56 eV (77%) too low, the 5 splittings on the surface 0.29 eV (31%) too low and the 3 recombinations 0.28 eV (22%) too high. In rev-vdW-DF2, 29 differences between them of over 0.2 eV (0.87 on average) were 58% off, and 86% had the right sign. So rev-vdW-DF2 missed our pass mark (0.2 eV and 25%, with differences under 50% off and 85% right in sign). RPBE met it. Trends between faces are barely tested. No measured case had a halogen, a precursor or a large ligand, or was on Mo or a silicide.", "In all 26 whole reactions that were checked against tabulated enthalpies (of metal halides, carbonyls and RuO₄), all four methods put the way from the gaseous precursor to the film too far uphill, by a mean 1.6 to 1.9 eV a molecule (47% to 57% of the mean size). Their spread doesn't show this error, and how it's shared among the steps is unknown.", "A random 162 steps were searched again on PET-MAD alone, about three times as hard and from another seed. In rev-vdW-DF2 its top was over 0.1 eV lower (about 14% of a typical barrier) in 24, and that much higher in 11. Only 10 of the lower ones were converged saddles that lead to the products, and those were at most 0.5 eV lower.", "As a test of the program alone, VASP made r²SCAN+rVV10 single points on the same structures for 1099 steps of smaller fragments without spin. Its barriers differed from our DFT code's by a mean 0.004 eV (0.6% of their mean size), and by at most 0.03."], "outcome": "The top is a saddle that was converged on DFT's forces, with a negative curvature along its mode. DFT relaxations from its two sides gave the structures before and after it. Those could stop at 0.05 eV/Å, so either may be a shelf and no true minimum.", "reaction_energy_eV": {"rev-vdW-DF2": -0.61, "optB88-vdW": -0.55, "RPBE": 0.09, "signs": "differ, but only by RPBE's"}, "in_rev-vdW-DF2": {"apart": {"Mo((CH3)3CN)2(N(CH3)2)2*": "Mo to 1 Mo and 4 Si; N to 1 Si (×3)", "Mo(CH3C(CH2)(CH3)N)((CH3)3CN)(N(CH3)2)2*": "Mo to 1 Mo and 3 Si; C to 1 Si; H to 1 Mo; N to 1 Mo and 1 Si; N to 1 Si (×2)", "H*": "H to 1 Mo and 1 Si"}, "along_the_path": {"before": {"eV_against_the_top_on_the_structures_mesh": -1.11, "parting_C16–H17_Å": 1.1, "bonded": "Mo to 1 Mo and 3 Si; N to 1 Si (×2); N to 1 Mo and 1 Si"}, "top": {"eV_against_the_top_on_the_structures_mesh": 0.0, "parting_C16–H17_Å": 1.41, "bonded": "Mo to 1 Mo and 4 Si; N to 1 Si (×2); C to 1 Si; H to 1 Si; N to 1 Mo and 1 Si"}, "after": {"eV_against_the_top_on_the_structures_mesh": -1.9, "parting_C16–H17_Å": 4.04, "bonded": "Mo to 1 Mo and 3 Si; N to 1 Si (×2); C to 1 Si; H to 1 Mo and 1 Si; N to 1 Mo and 1 Si"}}, "at_the_top": {"bonds_to_the_slab_Å": {"Mo1–Si(s)": [2.65, 2.69, 2.72, 3.19], "Mo1–Mo(s)": [2.97], "N15–Si(s)": [1.82], "C16–Si(s)": [2.17], "H17–Si(s)": [1.72], "N29–Si(s)": [1.82], "N29–Mo(s)": [2.32], "N43–Si(s)": [1.81]}, "own_bonds_Å": {"C2–C6": 1.53, "C6–C7": 1.54, "C6–C11": 1.54, "Mo1–N15": 2.06, "C6–N15": 1.53, "C16–C20": 1.57, "C20–C21": 1.53, "C20–C25": 1.53, "Mo1–N29": 2.2, "C20–N29": 1.55, "Mo1–N34": 2.02, "C30–N34": 1.45, "N34–C35": 1.46, "Mo1–N43": 2.53, "C39–N43": 1.48, "N43–C44": 1.47}, "bader_charge_e": -2.33, "bader_charges_e": {"Mo1": 1.34, "C2": 0.03, "C6": 0.31, "C7": 0.01, "C11": 0.01, "N15": -1.4, "C16": -0.41, "C20": 0.29, "C21": 0.03, "C25": 0.02, "N29": -1.44, "C30": 0.33, "N34": -1.04, "C35": 0.31, "C39": 0.3, "N43": -1.36, "C44": 0.3}, "work_function_eV": {"clean": 5.08, "with_it": 3.66}, "d_band_centre_of_the_bonded_atoms_when_clean_eV": -0.1, "largest_move_of_a_slab_atom_Å": 0.47}}, "notes": ["Whatever has over nine atoms other than H is in a wider cell than the rest. Each energy is taken against its own cell's clean slab.", "In RPBE the reactant lies above the free molecule at this structure, so that method's rates here mean little."], "run_times": ["a search for a fragment's poses with the learned potential PET-MAD (147 atoms): 3,302 s on 16 vCPUs (AMD EPYC).", "a search for a step's saddles with the learned potential PET-MAD (147 atoms): 3,406 s on 16 vCPUs (Intel Xeon).", "rev-vdW-DF2 search for a saddle and its ends in our DFT code, with the learned potential PET-MAD choosing the steps, 2 runs (147 atoms): 1,598 to 2,755 s each on 16 vCPUs (AMD EPYC, Intel Xeon).", "rev-vdW-DF2 relaxation of a slab in our DFT code (100 atoms): 159 s on 16 vCPUs (Intel Xeon).", "rev-vdW-DF2 single point on a slab in our DFT code, with a search for lower electronic states, 3 runs (100 to 147 atoms): 22 to 657 s each on 16 vCPUs (AMD EPYC, Intel Xeon).", "r²SCAN+rVV10 single point on a slab in our DFT code, with a search for lower electronic states, 2 runs (100 to 147 atoms): 76 to 117 s each on 16 vCPUs (AMD EPYC).", "optB88-vdW single point on a slab in our DFT code, with a search for lower electronic states, 2 runs (100 to 147 atoms): 34 to 39 s each on 16 vCPUs (AMD EPYC).", "RPBE single point on a slab in our DFT code, with a search for lower electronic states, 2 runs (100 to 147 atoms): 27 to 35 s each on 16 vCPUs (AMD EPYC).", "searches for saddles and their ends with a learned potential, and not DFT (147 atoms): 25 s on one shared H100.", "rev-vdW-DF2 force constants of an adsorbate by finite differences in our DFT code, 8 runs (147 atoms): 799 to 2,055 s each on 16 vCPUs (AMD EPYC, Intel Xeon)."]}